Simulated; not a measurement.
{"formula": "ZnInGeAs3", "space_group": "Cm", "property": "point defect", "of": {"defect": "Ge vacancy"}, "method": {"name": "r²SCAN+rVV10 supercell at one k-point, searched from several starting structures in PBEsol, corrected for its size, and set against HSE06's band edges", "program": "VASP 6.6.1, with our DFT code for the band edges and the permittivity, and pydefect 0.10.1 for the correction", "known_error": "This sort of defect wasn't checked systematically, but donors' levels deeper than 0.1 eV were 0.4 eV from measured ones on average, and anion vacancies' 0.6 eV; formation energies were 0.5 eV off for Schottky and Frenkel pairs, nearly all in halides, and a like calculation of neutral oxygen vacancies was 0.8 eV off; those tests had no host whose gap r²SCAN closes."}, "notes": ["At a charge of −2 or above, the vacancy's holes can bond the anions around it in many ways. So further starting structures brought those anions together, or moved one towards the empty site. The most promising new structures, if any, were also relaxed in r²SCAN+rVV10, and count where it finds them clearly lower. A still lower one isn't ruled out."], "caution": "Some of these results are doubtful; see the notes after them.", "structure": {"cell": {"a": 13.531, "b": 4.082, "c": 5.804, "beta": 115.29}, "sites": [["Zn", "2a", 0, 0, 0], ["In", "2a", 0.3321, 0, 0.3172], ["Ge", "2a", 0.662, 0, 0.6373], ["As", "2a", 0.1545, 0, 0.8793], ["As", "2a", 0.5065, 0, 0.229], ["As", "2a", 0.8328, 0, 0.5982]], "relaxed_in": "r²SCAN+rVV10", "starting_structure": "a calculated one from the Alexandria database"}, "values": {"host_band_gap_eV": 0.3, "stable_charges": [0], "transition_levels": [], "formation_energy_with_fermi_level_at_valence_band_top_eV": {"+2": 2.17, "+1": 2.29, "0": 1.84, "-1": 2.48, "-2": 3.33}, "formation_energy_with_fermi_level_in_mid_gap_eV": 1.84, "growth_for_these_energies": {"favours_the_defect": "most", "chemical_potentials_from_elements_at_0_K_eV": {"Ge": -0.26}, "in_equilibrium_with": ["the phases into which the crystal would decompose, in its place", "solid ZnGeAs₂ from the Materials Project", "solid ZnAs₂ from the Materials Project"]}, "opposite_growth": {"chemical_potentials_from_elements_at_0_K_eV": {"Ge": 0.0}, "in_equilibrium_with": ["the phases into which the crystal would decompose, in its place", "elemental Ge"], "adds_to_formation_energy_eV": 0.26}}, "ground_state": {"method": "r²SCAN+rVV10", "program": "our DFT code", "energy_above_hull_meV_per_atom": 26, "magnetic_order": "none"}, "notes_on_the_results": {"notes": ["Charges from +2 to −4 were calculated, in a supercell of 48 atoms whose images lie 10.0 Å apart. There, at one mean-value k-point, away from Γ, VASP relaxed 51 defect structures with PBEsol, and then, with r²SCAN+rVV10, the best at each charge that the defect held. A relaxation stops, often at its first step in the second functional, once it is predicted to gain under 4 meV more in the first or 8 meV in the second, and that gain is counted. One that runs out of steps may have up to 50 meV left. The size correction (after Kumagai and Oba) uses a static permittivity of 14.4 to 15.1 by axis, from our DFT code's perturbation theory with r²SCAN. That functional gives this crystal next to no gap, so the permittivity is a rough one, from a coarse k-mesh that avoids the points of high symmetry.", "Aligned by the mean electrostatic potential, HSE06's valence-band top lies 0.17 eV below r²SCAN+rVV10's, and its conduction-band bottom 0.14 eV above r²SCAN+rVV10's, whose gap is 0.00 eV with the supercell's settings. Since its bands meet or nearly do, r²SCAN+rVV10's edges needn't be the same states as HSE06's, so whatever rests on them is rough. Unless it is said below, a deep level stays put while those edges move, so its depth changes by that edge's shift.", "The defect is neutral at every Fermi level, with no level in the gap. No positive state was found to be stable in the gap (though the crossing (+2/0) lies only 0.17 eV inside the valence band). No negative state was found to be stable in the gap (though the crossing (0/−1) lies only 0.33 eV inside the conduction band).", "At a charge of 0, one As atom nearby moves 2.3 Å, into the empty site, and then has 3 As at 2.45 to 2.55 Å.", "At a charge of +2 it or the atoms near it can rearrange, but the best such structure that was found misses being stable by 0.33 eV where it comes nearest: one As atom nearby moves 2.1 Å, into the empty site, and then has 3 As at 2.43 to 2.54 Å.", "These energies put the crystal 26 meV per atom above its competing phases of other formulas, which is within the functional's error, so it is taken as level with them, which narrows the chemical potentials' range or fixes them.", "With the Fermi level at the valence-band top, the formation energy is 4.06 eV at a charge of −3 and 5.04 eV at −4. By these runs those charges are never stable, and in a larger cell the defect may not keep them.", "At a charge of +1, where it isn't stable, the last carriers may be the band's own, which only so small a cell holds near the defect. At a charge of 0 it has in effect become As on Ge's site beside a vacancy of As. No barrier to that change was calculated, so a plain vacancy may persist, with other levels. Only the nearest neighbours are listed, so longer bonds may be left out.", "The remaining notes are on the crystal's structure and ground state.", "The ground state's bands, in r²SCAN+rVV10, touch or overlap only slightly, and that functional can close a real gap."]}, "run_times": {"this_property": ["Our DFT code, r²SCAN single point, 2 runs (6 atoms): 9 s (64 k-points) and 33 s (576 k-points) on 4 vCPUs.", "Our DFT code, r²SCAN single point with band energies, 2 runs (6 atoms, 320 k-points): 16 s (bands at 414 k-points) and 26 s (bands at 1,353 k-points) on 16 vCPUs (AMD EPYC).", "Our DFT code, r²SCAN single point with band energies, 2 runs (6 atoms): 9 s (135 k-points, bands at 4 k-points) and 12 s (320 k-points, bands at 15 k-points) on 4 vCPUs (AMD EPYC).", "Our DFT code, HSE06 single point with band energies, 4 runs (6 atoms, 135 k-points): from 96 s (bands at 4 k-points) to 2.7 min (bands at 6 k-points) on 16 vCPUs (AMD EPYC), summing to 9.1 min.", "Our DFT code, r²SCAN DFPT permittivity and Born charges with their ground state (6 atoms, 72 k-points): 81 s on 16 vCPUs (AMD EPYC).", "Our DFT code, r²SCAN DFPT Γ-point phonons with their ground state (6 atoms, 72 k-points): 6.0 min on 16 vCPUs (AMD EPYC).", "pydefect, finite-size charge corrections, 47 runs: 1 to 4 s each on 4 vCPUs, summing to 1.8 min.", "Its runs, timed or not, include those on the perfect crystal, and any on an element, but not those behind its hull of competing phases."]}}